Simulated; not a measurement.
{"formula": "NaSnICl2", "space_group": "P2_1/m", "property": "refractive index and optical absorption", "method": {"name": "r²SCAN+rVV10 by independent particles, moved to HSE06's gap, without excitons, local fields, phonons or spin–orbit coupling", "program": "dft", "known_error": "In our tests on 54 crystals with direct gaps over 1.2 eV, it missed the refractive index measured below the gap by 3% on average, while Abbe numbers were about a quarter too high, and absorption near the edge was often only half the measured."}, "notes": ["Local fields would lower the index and the absorption most for light polarised perpendicular to its layers. In our tests on four layered semiconductors, that index less the one within the layers was 0.2 to 0.6 too high, so a large birefringence may be half the real one, and a small one many times too small or of the wrong sign. If p, d or f levels of I form a band edge, spin–orbit coupling mixes them, which can shrink the spread between polarisations.", "The onsets share the error of HSE06's gap. In our tests on 31 oxides and halides of Zn, Cd, Ga, In, Ge, Sn or Sb, HSE06's gap was nearly always narrower than the measured one, by 0.55 eV on average.", "If this is a halide perovskite, its gap with the coupling is far too narrow: in our tests by 0.5 eV with germanium, and in static cubic cells by 1.1 to 2.1 with tin and 1.5 with lead.", "Coordinates of k are in the reciprocal axes of the conventional cell.", "The remaining notes are on the crystal's structure and ground state.", "The gap of a halide in r²SCAN+rVV10 is typically 25 to 35% too narrow, by our tests.", "With spin–orbit coupling a gap in r²SCAN+rVV10 is usually too narrow, so it needn't be nearer the real one than the gap without."], "caution": "Some of these results are doubtful; see the notes after them.", "values": {"refractive_index_at_long_wavelengths": 2.08, "electronic_permittivity": 4.34, "refractive_index_at_589_nm": 2.19, "refractive_index_at_589_nm_by_polarisation": {"at 43° from c": 2.05, "at 32° from a": 2.26, "along b": 2.27}, "birefringence_at_long_wavelengths": 0.165, "birefringence_at_589_nm": 0.213, "abbe_number": 13, "onset_of_direct_absorption_at_1_per_μm_eV": 3.58, "onset_above_band_gap_eV": 0.08, "onset_of_direct_absorption_at_10_per_μm_eV": 3.85, "direct_absorption_at_589_nm_per_μm": 0, "efficiency_of_an_ideal_solar_cell_0.5_μm_thick_by_direct_absorption_percent": 0.9}, "structure": {"cell": {"a": 11.459, "b": 4.188, "c": 6.61, "beta": 101.08}, "sites": [["Na", "2e", 0.023, 0.25, 0.2447], ["Sn", "2e", 0.3016, 0.25, 0.9522], ["I", "2e", 0.5919, 0.25, 0.2963], ["Cl", "2e", 0.1179, 0.25, 0.6553], ["Cl", "2e", 0.8478, 0.25, -0.1101]], "relaxed_in": "r²SCAN+rVV10", "starting_structure": "a calculated one from the Alexandria database"}, "ground_state": {"method": "r²SCAN+rVV10", "program": "dft", "energy_above_hull_meV_per_atom": 45, "magnetic_order": "none"}, "notes_on_the_results": {"notes": ["Every transition is moved up by 0.46 eV, which makes the least direct gap 3.58 eV, as in HSE06. The band gap in HSE06 is 3.50 eV, and without phonons nothing is absorbed between the two.", "The transition across r²SCAN+rVV10's least direct gap, at a point near k = (0.33, 0, 0.33), is allowed: its Kane energy 2|p|²/m is 1.26 eV, as a mean over polarisations.", "Some polarisation reaches 1 per μm at 3.58 eV, and at 3.88 eV all of them do, a spread of 0.29 eV. The first polarisation lies at 28° from c and the last at 37° from a, 87° apart.", "Up to 11 eV, the mean ε₂, smoothed by 0.1 eV, has peaks of 11 at 5.3 eV and 2.8 at 8.0 eV.", "Spin–orbit coupling, which is left out, narrows the least direct gap by 0.14 eV, and may move the onsets by as much.", "The remaining notes are on the crystal's structure and ground state.", "The crystal's relaxation moved far from the starting structure."]}, "run_times": {"this_property": ["HSE06 single point with band energies (10 atoms, 18 k-points, bands at 8 k-points): 14 s on 16 vCPUs (Intel Xeon).", "r²SCAN+rVV10 single point with independent-particle optics (10 atoms, 60 k-points, 30-point k-mesh for the optics, 109 bands, k·p interpolation between the k-points): 42 s on 4 vCPUs (Intel Xeon).", "r²SCAN+rVV10 single point with independent-particle optics (10 atoms, 60 k-points, 1 k-point for the optics, 23 empty bands): 36 s on 4 vCPUs (Intel Xeon).", "Together these used 8.9 vCPU-minutes."]}}